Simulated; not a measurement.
{"series": "A free film of a compound in the phase monoclinic (P2₁/c) with (111) faces, 6 layers of cations thick, at its crystal's own lattice, bare, doped with 1 × (1 Si for the host's cation) in the cell", "what_changes": "the compound", "about": "These values are gathered from the members' own records, and the series may have further members that aren't given here. A pair of members is compared in the methods that have both. The methods disagree on it if two put it in opposite orders, each by more than any stated margin, and it's otherwise too close to tell if one is within that margin. Signs are counted likewise. A percentage is null where the mean size is within the margin. Agreement between methods doesn't show that they're right.", "quantities": [{"quantity": "the segregation energy from the middle to the top layer, in eV for each atom of the first-named dopant", "methods_and_checks": ["Single points, in VASP unless another code is named, on r²SCAN+rVV10 structures that the learned potential PET-MAD searched, at 0 K with static nuclei. One-shot HSE06 is HSE06's energy and levels on r²SCAN+rVV10's orbitals, without self-consistency. Each member is in the lowest form that was found to keep its phase and its dopants' depth, and their sites in those needn't be alike. r²SCAN+rVV10's segregation energies, against 4 estimated from annealed surfaces (Y in ZrO2 and Al2O3, Ca in MgO and Mg in Al2O3): 143% off on average (our mark is 50%), and 3 are too large in size; 4 of 4 have the right sign. This missed our marks. Their trends across dopants, and the solution energies, are unchecked. A search with twice the effort, from another seed, found a lower form, by over 0.05 eV a cell, in 3 of 35 of the dopants' depths that keep their phase. The largest gain was 1.05 eV a cell, or 70% of their mean solution energy."], "members": [{"member": "HfO2", "r²SCAN+rVV10": -1.802, "r²SCAN": -1.814, "PBEsol": -1.553, "LDA": -1.616, "one-shot HSE06": -1.871}, {"member": "ZrO2", "r²SCAN+rVV10": -1.67, "r²SCAN": -1.597, "PBEsol": -1.614, "LDA": -1.811, "one-shot HSE06": -1.665}, {"member": "Hf0.5Zr0.5O2", "note": "Its record lists doubts.", "r²SCAN+rVV10": -1.905, "r²SCAN": -1.817, "PBEsol": -1.785, "LDA": -1.984, "one-shot HSE06": -1.832}], "agreement": {"margin": 0.03, "all methods": {"on_each_member's_sign": {"agree": 3, "disagree": 0}, "on_each_pair's_order": {"agree": 1, "disagree": 2}}, "r²SCAN against r²SCAN+rVV10": {"on_each_member's_sign": {"agree": 3, "disagree": 0}, "on_each_pair's_order": {"agree": 2, "disagree": 0, "too_close_to_tell": 1}, "mean_difference": 0.0497, "mean_absolute_difference_as_percent_of_the_mean_size": 3.2, "mean_absolute_difference_in_changes_between_members_as_percent_of_their_mean_size": 42.6}, "PBEsol against r²SCAN+rVV10": {"on_each_member's_sign": {"agree": 3, "disagree": 0}, "on_each_pair's_order": {"agree": 2, "disagree": 1}, "mean_difference": 0.142, "mean_absolute_difference_as_percent_of_the_mean_size": 7.9, "mean_absolute_difference_in_changes_between_members_as_percent_of_their_mean_size": 82.1}, "LDA against r²SCAN+rVV10": {"on_each_member's_sign": {"agree": 3, "disagree": 0}, "on_each_pair's_order": {"agree": 2, "disagree": 1}, "mean_difference": -0.0113, "mean_absolute_difference_as_percent_of_the_mean_size": 7.6, "mean_absolute_difference_in_changes_between_members_as_percent_of_their_mean_size": 139.1}, "one-shot HSE06 against r²SCAN+rVV10": {"on_each_member's_sign": {"agree": 3, "disagree": 0}, "on_each_pair's_order": {"agree": 2, "disagree": 1}, "mean_difference": 0.003, "mean_absolute_difference_as_percent_of_the_mean_size": 2.7, "mean_absolute_difference_in_changes_between_members_as_percent_of_their_mean_size": 60.4}}}, {"quantity": "the segregation energy from the middle to the second layer, in eV for each atom of the first-named dopant", "methods_and_checks": ["Single points, in VASP unless another code is named, on r²SCAN+rVV10 structures that the learned potential PET-MAD searched, at 0 K with static nuclei. One-shot HSE06 is HSE06's energy and levels on r²SCAN+rVV10's orbitals, without self-consistency. Each member is in the lowest form that was found to keep its phase and its dopants' depth, and their sites in those needn't be alike. r²SCAN+rVV10's segregation energies, against 4 estimated from annealed surfaces (Y in ZrO2 and Al2O3, Ca in MgO and Mg in Al2O3): 143% off on average (our mark is 50%), and 3 are too large in size; 4 of 4 have the right sign. This missed our marks. Their trends across dopants, and the solution energies, are unchecked. A search with twice the effort, from another seed, found a lower form, by over 0.05 eV a cell, in 3 of 35 of the dopants' depths that keep their phase. The largest gain was 1.05 eV a cell, or 70% of their mean solution energy."], "members": [{"member": "HfO2", "r²SCAN+rVV10": -0.64, "r²SCAN": -0.679, "PBEsol": -0.435, "LDA": -0.493, "one-shot HSE06": -0.771}, {"member": "ZrO2", "r²SCAN+rVV10": -0.578, "r²SCAN": -0.521, "PBEsol": -0.545, "LDA": -0.74, "one-shot HSE06": -0.616}, {"member": "Hf0.5Zr0.5O2", "note": "Its record lists doubts.", "r²SCAN+rVV10": -0.605, "r²SCAN": -0.546, "PBEsol": -0.555, "LDA": -0.749, "one-shot HSE06": -0.632}], "agreement": {"margin": 0.03, "all methods": {"on_each_member's_sign": {"agree": 3, "disagree": 0}, "on_each_pair's_order": {"agree": 0, "disagree": 2, "too_close_to_tell": 1}}, "r²SCAN against r²SCAN+rVV10": {"on_each_member's_sign": {"agree": 3, "disagree": 0}, "on_each_pair's_order": {"agree": 2, "disagree": 0, "too_close_to_tell": 1}, "mean_difference": 0.0257, "mean_absolute_difference_as_percent_of_the_mean_size": 8.5, "mean_absolute_difference_in_changes_between_members_as_percent_of_their_mean_size": 158.1}, "PBEsol against r²SCAN+rVV10": {"on_each_member's_sign": {"agree": 3, "disagree": 0}, "on_each_pair's_order": {"agree": 0, "disagree": 2, "too_close_to_tell": 1}, "mean_difference": 0.096, "mean_absolute_difference_as_percent_of_the_mean_size": 15.8, "mean_absolute_difference_in_changes_between_members_as_percent_of_their_mean_size": 277.4}, "LDA against r²SCAN+rVV10": {"on_each_member's_sign": {"agree": 3, "disagree": 0}, "on_each_pair's_order": {"agree": 0, "disagree": 2, "too_close_to_tell": 1}, "mean_difference": -0.053, "mean_absolute_difference_as_percent_of_the_mean_size": 24.8, "mean_absolute_difference_in_changes_between_members_as_percent_of_their_mean_size": 498.4}, "one-shot HSE06 against r²SCAN+rVV10": {"on_each_member's_sign": {"agree": 3, "disagree": 0}, "on_each_pair's_order": {"agree": 2, "disagree": 0, "too_close_to_tell": 1}, "mean_difference": -0.0653, "mean_absolute_difference_as_percent_of_the_mean_size": 10.8, "mean_absolute_difference_in_changes_between_members_as_percent_of_their_mean_size": 167.7}}}, {"quantity": "the segregation energy from the second to the top layer, in eV for each atom of the first-named dopant", "methods_and_checks": ["Single points, in VASP unless another code is named, on r²SCAN+rVV10 structures that the learned potential PET-MAD searched, at 0 K with static nuclei. One-shot HSE06 is HSE06's energy and levels on r²SCAN+rVV10's orbitals, without self-consistency. Each member is in the lowest form that was found to keep its phase and its dopants' depth, and their sites in those needn't be alike. r²SCAN+rVV10's segregation energies, against 4 estimated from annealed surfaces (Y in ZrO2 and Al2O3, Ca in MgO and Mg in Al2O3): 143% off on average (our mark is 50%), and 3 are too large in size; 4 of 4 have the right sign. This missed our marks. Their trends across dopants, and the solution energies, are unchecked. A search with twice the effort, from another seed, found a lower form, by over 0.05 eV a cell, in 3 of 35 of the dopants' depths that keep their phase. The largest gain was 1.05 eV a cell, or 70% of their mean solution energy."], "members": [{"member": "HfO2", "r²SCAN+rVV10": -1.163, "r²SCAN": -1.136, "PBEsol": -1.118, "LDA": -1.123, "one-shot HSE06": -1.099}, {"member": "ZrO2", "r²SCAN+rVV10": -1.092, "r²SCAN": -1.075, "PBEsol": -1.069, "LDA": -1.072, "one-shot HSE06": -1.049}, {"member": "Hf0.5Zr0.5O2", "note": "Its record lists doubts.", "r²SCAN+rVV10": -1.299, "r²SCAN": -1.27, "PBEsol": -1.231, "LDA": -1.234, "one-shot HSE06": -1.2}], "agreement": {"margin": 0.03, "all methods": {"on_each_member's_sign": {"agree": 3, "disagree": 0}, "on_each_pair's_order": {"agree": 3, "disagree": 0}}, "r²SCAN against r²SCAN+rVV10": {"on_each_member's_sign": {"agree": 3, "disagree": 0}, "on_each_pair's_order": {"agree": 3, "disagree": 0}, "mean_difference": 0.0243, "mean_absolute_difference_as_percent_of_the_mean_size": 2.1, "mean_absolute_difference_in_changes_between_members_as_percent_of_their_mean_size": 5.8}, "PBEsol against r²SCAN+rVV10": {"on_each_member's_sign": {"agree": 3, "disagree": 0}, "on_each_pair's_order": {"agree": 3, "disagree": 0}, "mean_difference": 0.0453, "mean_absolute_difference_as_percent_of_the_mean_size": 3.8, "mean_absolute_difference_in_changes_between_members_as_percent_of_their_mean_size": 21.7}, "LDA against r²SCAN+rVV10": {"on_each_member's_sign": {"agree": 3, "disagree": 0}, "on_each_pair's_order": {"agree": 3, "disagree": 0}, "mean_difference": 0.0417, "mean_absolute_difference_as_percent_of_the_mean_size": 3.5, "mean_absolute_difference_in_changes_between_members_as_percent_of_their_mean_size": 21.7}, "one-shot HSE06 against r²SCAN+rVV10": {"on_each_member's_sign": {"agree": 3, "disagree": 0}, "on_each_pair's_order": {"agree": 3, "disagree": 0}, "mean_difference": 0.0687, "mean_absolute_difference_as_percent_of_the_mean_size": 5.8, "mean_absolute_difference_in_changes_between_members_as_percent_of_their_mean_size": 27.1}}}, {"quantity": "the solution energy in the middle, against the dopants' and the host's own compounds, in eV for each atom of the first-named dopant", "methods_and_checks": ["Single points, in VASP unless another code is named, on r²SCAN+rVV10 structures that the learned potential PET-MAD searched, at 0 K with static nuclei. One-shot HSE06 is HSE06's energy and levels on r²SCAN+rVV10's orbitals, without self-consistency. Each member is in the lowest form that was found to keep its phase and its dopants' depth, and their sites in those needn't be alike. r²SCAN+rVV10's segregation energies, against 4 estimated from annealed surfaces (Y in ZrO2 and Al2O3, Ca in MgO and Mg in Al2O3): 143% off on average (our mark is 50%), and 3 are too large in size; 4 of 4 have the right sign. This missed our marks. Their trends across dopants, and the solution energies, are unchecked. A search with twice the effort, from another seed, found a lower form, by over 0.05 eV a cell, in 3 of 35 of the dopants' depths that keep their phase. The largest gain was 1.05 eV a cell, or 70% of their mean solution energy."], "members": [{"member": "HfO2", "r²SCAN+rVV10": 2.183, "r²SCAN": 2.308, "PBEsol": 1.949, "LDA": 1.835, "one-shot HSE06": 2.417}, {"member": "ZrO2", "r²SCAN+rVV10": 2.079, "r²SCAN": 2.11, "PBEsol": 2.014, "LDA": 2.054, "one-shot HSE06": 2.209}, {"member": "Hf0.5Zr0.5O2", "note": "Its record lists doubts.", "r²SCAN+rVV10": 2.155, "r²SCAN": 2.186, "PBEsol": 2.064, "LDA": 2.083, "one-shot HSE06": 2.265}], "agreement": {"margin": 0.03, "all methods": {"on_each_member's_sign": {"agree": 3, "disagree": 0}, "on_each_pair's_order": {"agree": 0, "disagree": 2, "too_close_to_tell": 1}}, "r²SCAN against r²SCAN+rVV10": {"on_each_member's_sign": {"agree": 3, "disagree": 0}, "on_each_pair's_order": {"agree": 2, "disagree": 0, "too_close_to_tell": 1}, "mean_difference": 0.0623, "mean_absolute_difference_as_percent_of_the_mean_size": 2.9, "mean_absolute_difference_in_changes_between_members_as_percent_of_their_mean_size": 90.4}, "PBEsol against r²SCAN+rVV10": {"on_each_member's_sign": {"agree": 3, "disagree": 0}, "on_each_pair's_order": {"agree": 1, "disagree": 1, "too_close_to_tell": 1}, "mean_difference": -0.13, "mean_absolute_difference_as_percent_of_the_mean_size": 6.1, "mean_absolute_difference_in_changes_between_members_as_percent_of_their_mean_size": 162.5}, "LDA against r²SCAN+rVV10": {"on_each_member's_sign": {"agree": 3, "disagree": 0}, "on_each_pair's_order": {"agree": 0, "disagree": 1, "too_close_to_tell": 2}, "mean_difference": -0.148, "mean_absolute_difference_as_percent_of_the_mean_size": 6.9, "mean_absolute_difference_in_changes_between_members_as_percent_of_their_mean_size": 310.6}, "one-shot HSE06 against r²SCAN+rVV10": {"on_each_member's_sign": {"agree": 3, "disagree": 0}, "on_each_pair's_order": {"agree": 2, "disagree": 0, "too_close_to_tell": 1}, "mean_difference": 0.158, "mean_absolute_difference_as_percent_of_the_mean_size": 7.4, "mean_absolute_difference_in_changes_between_members_as_percent_of_their_mean_size": 119.2}}}, {"quantity": "the solution energy in the top layer, against the dopants' and the host's own compounds, in eV for each atom of the first-named dopant", "methods_and_checks": ["Single points, in VASP unless another code is named, on r²SCAN+rVV10 structures that the learned potential PET-MAD searched, at 0 K with static nuclei. One-shot HSE06 is HSE06's energy and levels on r²SCAN+rVV10's orbitals, without self-consistency. Each member is in the lowest form that was found to keep its phase and its dopants' depth, and their sites in those needn't be alike. r²SCAN+rVV10's segregation energies, against 4 estimated from annealed surfaces (Y in ZrO2 and Al2O3, Ca in MgO and Mg in Al2O3): 143% off on average (our mark is 50%), and 3 are too large in size; 4 of 4 have the right sign. This missed our marks. Their trends across dopants, and the solution energies, are unchecked. A search with twice the effort, from another seed, found a lower form, by over 0.05 eV a cell, in 3 of 35 of the dopants' depths that keep their phase. The largest gain was 1.05 eV a cell, or 70% of their mean solution energy."], "members": [{"member": "HfO2", "r²SCAN+rVV10": 0.38, "r²SCAN": 0.494, "PBEsol": 0.397, "LDA": 0.219, "one-shot HSE06": 0.547}, {"member": "ZrO2", "r²SCAN+rVV10": 0.409, "r²SCAN": 0.513, "PBEsol": 0.4, "LDA": 0.242, "one-shot HSE06": 0.543}, {"member": "Hf0.5Zr0.5O2", "note": "Its record lists doubts.", "r²SCAN+rVV10": 0.25, "r²SCAN": 0.369, "PBEsol": 0.279, "LDA": 0.099, "one-shot HSE06": 0.433}], "agreement": {"margin": 0.03, "all methods": {"on_each_member's_sign": {"agree": 3, "disagree": 0}, "on_each_pair's_order": {"agree": 2, "disagree": 0, "too_close_to_tell": 1}}, "r²SCAN against r²SCAN+rVV10": {"on_each_member's_sign": {"agree": 3, "disagree": 0}, "on_each_pair's_order": {"agree": 2, "disagree": 0, "too_close_to_tell": 1}, "mean_difference": 0.112, "mean_absolute_difference_as_percent_of_the_mean_size": 32.4, "mean_absolute_difference_in_changes_between_members_as_percent_of_their_mean_size": 9.4}, "PBEsol against r²SCAN+rVV10": {"on_each_member's_sign": {"agree": 3, "disagree": 0}, "on_each_pair's_order": {"agree": 2, "disagree": 0, "too_close_to_tell": 1}, "mean_difference": 0.0123, "mean_absolute_difference_as_percent_of_the_mean_size": 5.3, "mean_absolute_difference_in_changes_between_members_as_percent_of_their_mean_size": 23.9}, "LDA against r²SCAN+rVV10": {"on_each_member's_sign": {"agree": 3, "disagree": 0}, "on_each_pair's_order": {"agree": 2, "disagree": 0, "too_close_to_tell": 1}, "mean_difference": -0.16, "mean_absolute_difference_as_percent_of_the_mean_size": 46.1, "mean_absolute_difference_in_changes_between_members_as_percent_of_their_mean_size": 10.1}, "one-shot HSE06 against r²SCAN+rVV10": {"on_each_member's_sign": {"agree": 3, "disagree": 0}, "on_each_pair's_order": {"agree": 2, "disagree": 0, "too_close_to_tell": 1}, "mean_difference": 0.161, "mean_absolute_difference_as_percent_of_the_mean_size": 46.6, "mean_absolute_difference_in_changes_between_members_as_percent_of_their_mean_size": 30.8}}}, {"quantity": "the change in the top's vacuum level over the bottom's, with the dopants in the top layer, in eV", "methods_and_checks": ["Single points, in VASP unless another code is named, on r²SCAN+rVV10 structures that the learned potential PET-MAD searched, at 0 K with static nuclei. One-shot HSE06 is HSE06's energy and levels on r²SCAN+rVV10's orbitals, without self-consistency. Each member is in the lowest form that was found to keep its phase and its dopants' depth, and their sites in those needn't be alike. It hasn't been checked against measurements. A search with twice the effort, from another seed, found a lower form, by over 0.05 eV a cell, in 3 of 35 of the dopants' depths that keep their phase. The largest gain was 1.05 eV a cell, or 70% of their mean solution energy. A doped film often has several nearly tied forms, and which is lowest can change the vacuum's step by 1 eV, or as much as its whole size."], "members": [{"member": "HfO2", "r²SCAN+rVV10": 0.33, "r²SCAN": 0.33, "PBEsol": 0.31, "LDA": 0.31}, {"member": "ZrO2", "r²SCAN+rVV10": 0.33, "r²SCAN": 0.33, "PBEsol": 0.31, "LDA": 0.31}, {"member": "Hf0.5Zr0.5O2", "note": "Its record lists doubts.", "r²SCAN+rVV10": 0.33, "r²SCAN": 0.33, "PBEsol": 0.31, "LDA": 0.3}], "agreement": {"margin": 0.05, "all methods": {"on_each_member's_sign": {"agree": 3, "disagree": 0}, "on_each_pair's_order": {"agree": 0, "disagree": 0, "too_close_to_tell": 3}}, "r²SCAN against r²SCAN+rVV10": {"on_each_member's_sign": {"agree": 3, "disagree": 0}, "on_each_pair's_order": {"agree": 0, "disagree": 0, "too_close_to_tell": 3}, "mean_difference": 0.0, "mean_absolute_difference_as_percent_of_the_mean_size": 0.0, "mean_absolute_difference_in_changes_between_members_as_percent_of_their_mean_size": null}, "PBEsol against r²SCAN+rVV10": {"on_each_member's_sign": {"agree": 3, "disagree": 0}, "on_each_pair's_order": {"agree": 0, "disagree": 0, "too_close_to_tell": 3}, "mean_difference": -0.02, "mean_absolute_difference_as_percent_of_the_mean_size": 6.1, "mean_absolute_difference_in_changes_between_members_as_percent_of_their_mean_size": null}, "LDA against r²SCAN+rVV10": {"on_each_member's_sign": {"agree": 3, "disagree": 0}, "on_each_pair's_order": {"agree": 0, "disagree": 0, "too_close_to_tell": 3}, "mean_difference": -0.0233, "mean_absolute_difference_as_percent_of_the_mean_size": 7.1, "mean_absolute_difference_in_changes_between_members_as_percent_of_their_mean_size": null}}}]}